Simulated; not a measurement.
{"formula": "C12H12CdN12", "space_group": "P-1", "property": "Seebeck coefficient against doping and temperature", "of": {"carriers": "holes"}, "method": {"name": "Boltzmann equation at a constant relaxation time, on r²SCAN's bands with spin–orbit coupling and without rVV10", "program": "The DFT code and BoltzTraP2 26.3.1", "known_error": "In our only tests with gaps over 1 eV in r²SCAN, on three oxides and TiCoSb, whose gaps reach 2.2 eV, it fell short of all 14 measured coefficients, typically by a third. Our checks add no k-points between the lines that a note describes, so a value can occasionally be off by several times what they show, above all where many bands cross near an edge, as in a supercell."}, "notes": ["Each mass is that of one parabolic band with as many holes and the same conductivity or Seebeck coefficient.", "While one sign of carrier conducts, the coefficient depends on how the relaxation time changes with energy, and not on its length. The second set of values has scattering in proportion to the density of states, which in doped crystals missed measurements by more, nearly always falling short, and sometimes had the wrong sign.", "Doping only moves the Fermi level in the static crystal's bands, which is crude at 10²¹ per cm³. Phonon drag and polarons are left out, and whether the crystal can be so doped or so heated isn't calculated.", "The remaining notes are on the crystal's structure and ground state.", "The gap in r²SCAN+rVV10 is typically 20 to 30% too narrow, by our tests."], "caution": "Some of these results are doubtful; see the notes after them.", "values": {"net_doping_per_cm3": [1e+18, 1e+19, 1e+20, 1e+21], "seebeck_coefficient_microvolt_per_K": {"300 K": [733, 534, 335, 132], "600 K": [807, 609, 411, 218], "900 K": [836, 638, 439, 241]}, "seebeck_coefficient_with_scattering_by_density_of_states_microvolt_per_K": {"300 K": [739, 540, 343, 160], "600 K": [871, 673, 475, 286], "900 K": [883, 685, 486, 284]}, "seebeck_coefficient_by_axis_microvolt_per_K": {"best conducting": {"300 K": [734, 535, 336, 134], "600 K": [812, 614, 416, 224], "900 K": [840, 642, 444, 245]}, "second": {"300 K": [708, 510, 311, 112], "600 K": [790, 592, 395, 206], "900 K": [829, 631, 432, 234]}, "third": {"300 K": [756, 558, 359, 144], "600 K": [748, 549, 348, 127], "900 K": [746, 548, 348, 138]}}, "conductivity_over_relaxation_time_1e18_per_ohm_m_s": {"300 K": [0.0013, 0.013, 0.13, 1.0], "600 K": [0.00089, 0.0089, 0.089, 0.82], "900 K": [0.00084, 0.0084, 0.084, 0.82]}, "conductivity_over_relaxation_time_by_axis_1e18_per_ohm_m_s": {"best conducting": {"300 K": [0.0033, 0.033, 0.32, 2.6], "600 K": [0.0023, 0.023, 0.23, 2.1], "900 K": [0.0022, 0.022, 0.22, 2.2]}, "second": {"300 K": [0.00039, 0.0039, 0.038, 0.28], "600 K": [0.00022, 0.0022, 0.022, 0.2], "900 K": [0.00019, 0.0019, 0.019, 0.19]}, "third": {"300 K": [0.00023, 0.0023, 0.022, 0.19], "600 K": [0.00015, 0.0014, 0.014, 0.11], "900 K": [9.4e-05, 0.00094, 0.0092, 0.075]}}, "fermi_level_below_the_valence_band_top_eV": {"300 K": [-0.18, -0.12, -0.06, 0.0], "600 K": [-0.4, -0.28, -0.16, -0.03], "900 K": [-0.63, -0.45, -0.27, -0.08]}, "conductivity_mass_in_electron_masses": {"300 K": [22, 22, 22, 27], "600 K": [32, 32, 32, 34], "900 K": [33, 34, 34, 34]}, "seebeck_mass_in_electron_masses": {"300 K": [6.4, 6.4, 6.3, 5.1], "600 K": [5.7, 5.7, 5.7, 5.6], "900 K": [4.7, 4.7, 4.7, 4.5]}, "highest_power_factor_over_relaxation_time_1e10_W_per_m_K2_s": {"300 K": 2.2, "600 K": 3.9, "900 K": 4.8}, "doping_at_that_power_factor_per_cm3": {"300 K": 5e+20, "600 K": 1e+21, "900 K": 1e+21}, "seebeck_coefficient_at_that_power_factor_microvolt_per_K": {"300 K": 201, "600 K": 218, "900 K": 241}, "gap_of_these_bands_eV": 4.7}, "structure": {"cell": {"a": 6.346, "b": 7.591, "c": 9.673, "alpha": 104.85, "beta": 96.82, "gamma": 112.52}, "sites": [["Cd", "1a", 0, 0, 0], ["C", "2i", 0.0894, 0.9549, 0.6599], ["C", "2i", 0.2603, 0.7325, 0.141], ["C", "2i", 0.2631, 0.8249, 0.7725], ["C", "2i", 0.3451, 0.4634, 0.1319], ["C", "2i", 0.4006, 0.5253, 0.5219], ["C", "2i", 0.4911, 0.7524, 0.5893], ["N", "2i", 0.1165, 0.9112, 0.7866], ["N", "2i", 0.1872, 0.836, 0.1018], ["N", "2i", 0.2082, 0.8986, 0.5689], ["N", "2i", 0.3521, 0.3076, 0.0841], ["N", "2i", 0.3186, 0.8164, 0.643], ["N", "2i", 0.3483, 0.6341, 0.2], ["H", "2i", 0.0172, 0.9699, 0.3645], ["H", "2i", 0.2549, 0.4684, 0.4252], ["H", "2i", 0.3357, 0.7742, 0.8527], ["H", "2i", 0.3327, 0.4517, 0.6012], ["H", "2i", 0.3612, 0.1899, 0.3159], ["H", "2i", 0.4522, 0.172, 0.4903]], "relaxed_in": "r²SCAN+rVV10", "starting_structure": "a measured one from the Crystallography Open Database"}, "ground_state": {"method": "r²SCAN+rVV10", "program": "dft", "energy_above_hull_meV_per_atom": 231, "magnetic_order": "none"}, "notes_on_the_results": {"notes": ["The holes are so heavy that they may hop rather than move in bands, which the calculation assumes.", "The bands have a gap of 4.70 eV, against a gap of 4.70 eV without spin–orbit coupling.", "Within 0.3 eV of their top, the valence bands have maxima at the zone-boundary point k = (0, 0.5, −0.5) (one valley) and at the zone-boundary point k = (0.5, 0, −0.5) (one valley, 0.11 eV lower). Here k is in the reciprocal axes of the conventional cell. Valleys with a barrier of under 15 meV between them count as one. Where two bands cross, the interpolation can make the crossing look like a valley.", "The sums count the calculated bands' states within 1.2 eV of the band edges, with BoltzTraP2's limit on the Fermi function's argument (fd._FD_XMAX) set to 60. For the second set, our script finds the mean squared velocity at each energy in bins of 0.005 meV, on up to eight randomly shifted k-meshes.", "BoltzTraP2 interpolated the bands from 338 k-points that symmetry leaves distinct, and misses further points near the edges by about 1 meV. The crystal's lattice planes lie up to 9.1 Å apart, so each k-point near a band edge was put on a line of 16 across the zone, at right angles to those planes. As a check, the sums were repeated with lines of half as many, and with a Fourier series that is smoother from one line to the next, each time with other random shifts. That changes the given tables of Seebeck coefficients and conductivities by 2% or less, with a coefficient's size taken as at least 86 μV/K and at most 500.", "The values without an axis are for grains of all orientations side by side. In so low a symmetry the axes are the conductivity's principal ones, which are found anew at each doping and temperature. It can conduct under 5% as well along the third as it does at best, so the coefficient there is of little use.", "The highest power factor is sought among the dopings of 10¹⁷ to 10²¹ per cm³ that give the coefficient the carriers' own sign, and leave the Fermi level within 0.5 eV of the gap. At 600 and 900 K it is still rising at one of those limits.", "The remaining notes are on the crystal's structure and ground state.", "Its volume ends 6% smaller than in the measured structure from which it began. The calculation leaves out thermal and zero-point expansion."]}, "run_times": {"this_property": ["r²SCAN single point, 2 runs (37 atoms): 9 s (36 k-points) and 19 s (120 k-points) on 16 vCPUs (AMD EPYC).", "r²SCAN single point with band energies, 2 runs (37 atoms, 36 k-points): 12 s (bands at 52 k-points) and 20 s (bands at 103 k-points) on 16 vCPUs (AMD EPYC).", "r²SCAN+SOC single point with band energies, 2 runs (37 atoms, 36 k-points): 54 s (bands at 62 k-points) and 72 s (bands at 73 k-points) on 16 vCPUs (AMD EPYC).", "r²SCAN+SOC single point with band energies (37 atoms, 36 k-points, bands at 249 k-points): 4.1 min on 16 vCPUs (Intel Xeon).", "BoltzTraP2, band interpolation and Boltzmann transport, 3 runs (37 atoms, 14 bands): from 17 s (170 irreducible k-points) to 20 s (338 irreducible k-points) on 4 vCPUs (AMD EPYC), summing to 56 s.", "BoltzTraP2, band interpolation and search for valleys (37 atoms, 14 bands, 95 irreducible k-points): 3 s on 4 vCPUs (Intel Xeon).", "Together these used 2.0 vCPU-hours."]}}